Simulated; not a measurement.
{"formula": "CdIn2GeN4", "space_group": "I-42m", "property": "Seebeck coefficient against doping and temperature", "of": {"carriers": "electrons"}, "method": {"name": "Boltzmann equation at a constant relaxation time, on HSE06's bands with spin–orbit coupling, as our own script fitted them to its levels and r²SCAN's", "program": "The DFT code and BoltzTraP2 26.3.1", "known_error": "In our tests on 16 doped crystals with gaps under 1 eV in r²SCAN, it missed 66 measured coefficients by 20 μV/K in the median, and nine in ten by under 70."}, "notes": ["BoltzTraP2 interpolated the bands from 215 k-points that symmetry leaves distinct, and misses further points near the edges by about 1 meV.", "Each mass is that of one parabolic band with as many electrons and the same conductivity or Seebeck coefficient.", "The values without an axis are for grains of all orientations side by side.", "While one sign of carrier conducts, the coefficient depends on how the relaxation time changes with energy, and not on its length. The second set of values has scattering in proportion to the density of states, which in doped crystals missed measurements by more, nearly always falling short, and sometimes had the wrong sign.", "The highest power factor is sought among the dopings of 10¹⁷ to 10²¹ per cm³ that give the coefficient the carriers' own sign, and leave the Fermi level within 0.5 eV of the gap.", "Doping only moves the Fermi level in the static crystal's bands, which is crude at 10²¹ per cm³. Phonon drag and polarons are left out, and whether the crystal can be so doped or so heated isn't calculated."], "caution": "Some of these results are doubtful; see the notes after them.", "structure": {"cell": {"a": 4.97, "c": 9.271}, "sites": [["Cd", "2a", 0, 0, 0], ["In", "4d", 0, 0.5, 0.25], ["Ge", "2b", 0, 0, 0.5], ["N", "8i", 0.2158, 0.2158, 0.3821]], "relaxed_in": "r²SCAN", "starting_structure": "a calculated one from the Alexandria database"}, "values": {"net_doping_per_cm3": [1e+18, 1e+19, 1e+20, 1e+21], "seebeck_coefficient_microvolt_per_K": {"300 K": [-221, -75, -22, null], "600 K": [-311, -137, -43, null], "900 K": [-367, -184, -64, null]}, "seebeck_coefficient_with_scattering_by_density_of_states_microvolt_per_K": {"300 K": [-171, -42, -5, null], "600 K": [-254, -87, -11, null], "900 K": [-305, -125, -20, null]}, "seebeck_coefficient_by_axis_microvolt_per_K": {"a": {"300 K": [-221, -76, -22, null], "600 K": [-311, -137, -44, null], "900 K": [-368, -185, -65, null]}, "c": {"300 K": [-221, -75, -21, null], "600 K": [-310, -136, -42, null], "900 K": [-366, -183, -63, null]}}, "conductivity_over_relaxation_time_1e18_per_ohm_m_s": {"300 K": [0.23, 2.1, 14, null], "600 K": [0.21, 1.9, 14, null], "900 K": [0.19, 1.8, 13, null]}, "conductivity_over_relaxation_time_by_axis_1e18_per_ohm_m_s": {"a": {"300 K": [0.22, 2.0, 14, null], "600 K": [0.2, 1.9, 13, null], "900 K": [0.19, 1.8, 13, null]}, "c": {"300 K": [0.25, 2.2, 14, null], "600 K": [0.23, 2.1, 14, null], "900 K": [0.21, 1.9, 14, null]}}, "undoped_seebeck_coefficient_microvolt_per_K": {"900 K": -507}, "undoped_seebeck_coefficient_with_scattering_by_density_of_states_microvolt_per_K": {"900 K": -584}, "undoped_seebeck_coefficient_by_axis_microvolt_per_K": {"a": {"900 K": -498}, "c": {"900 K": -523}}, "undoped_conductivity_over_relaxation_time_1e18_per_ohm_m_s": {"900 K": 0.008}, "undoped_conductivity_over_relaxation_time_by_axis_1e18_per_ohm_m_s": {"a": {"900 K": 0.0078}, "c": {"900 K": 0.0085}}, "undoped_carriers_of_each_sign_per_cm3": {"900 K": 3.8e+16}, "fermi_level_above_the_conduction_band_bottom_eV": {"300 K": [0.01, 0.13, 0.5, null], "600 K": [-0.05, 0.11, 0.49, null], "900 K": [-0.13, 0.08, 0.48, null]}, "conductivity_mass_in_electron_masses": {"300 K": [0.12, 0.14, 0.2, null], "600 K": [0.13, 0.14, 0.21, null], "900 K": [0.15, 0.15, 0.21, null]}, "seebeck_mass_in_electron_masses": {"300 K": [0.11, 0.12, 0.15, null], "600 K": [0.12, 0.12, 0.16, null], "900 K": [0.12, 0.13, 0.16, null]}, "highest_power_factor_over_relaxation_time_1e10_W_per_m_K2_s": {"300 K": 1.3, "600 K": 3.6, "900 K": 6.6}, "doping_at_that_power_factor_per_cm3": {"300 K": 3e+18, "600 K": 1e+19, "900 K": 2e+19}, "seebeck_coefficient_at_that_power_factor_microvolt_per_K": {"300 K": -135, "600 K": -134, "900 K": -134}, "gap_of_these_bands_eV": 1.16}, "ground_state": {"method": "r²SCAN", "program": "dft", "energy_above_hull_meV_per_atom": 13, "magnetic_order": "none"}, "notes_on_the_results": {"notes": ["The bands are r²SCAN's, corrected by a fit to HSE06's own levels at 42 k-points. Near the edges the fit misses a point that is left out of it by about 3 meV, on average.", "The bands have a gap of 1.16 eV, against a gap of 0.45 eV in r²SCAN with spin–orbit coupling.", "Within 0.3 eV of their bottom, the conduction bands have minima at Γ (one valley).", "The undoped values hang on the gap, and the coefficient above all on the assumption that electrons and holes have the same relaxation time. At 900 K they hold only for a perfect crystal, since a real one's defects can outnumber so few carriers. At 300 and 600 K the gap is too wide for the sums to give them.", "A null Seebeck coefficient at one doping is where the Fermi level would lie over 0.5 eV beyond the gap, which wasn't calculated.", "The remaining notes are on the crystal's structure and ground state.", "In r²SCAN, a gap as narrow as this crystal's is often half the real one, or less."]}, "run_times": {"this_property": ["r²SCAN+SOC single point with band energies, 4 runs (8 atoms, 144 k-points): from 6 s (bands at 32 k-points) to 20 s (bands at 136 k-points) on 16 vCPUs (AMD EPYC), summing to 48 s.", "r²SCAN+SOC single point with band energies, 3 runs (8 atoms, 144 k-points): from 16 s (bands at 12 k-points) to 41 s (bands at 4 k-points) on 4 vCPUs (Intel Xeon), summing to 76 s.", "Gaussian-process model of a hybrid's correction to the bands, 3 runs: 1 s each on 4 vCPUs (Intel Xeon), summing to 3 s.", "HSE06+SOC single point with band energies, 2 runs (8 atoms, 75 k-points, light settings): 46 s (bands at 18 k-points) and 56 s (bands at 12 k-points) on 16 vCPUs (AMD EPYC).", "BoltzTraP2, band interpolation and Boltzmann transport (8 atoms, 10 bands, 215 irreducible k-points): 17 s on 4 vCPUs (Intel Xeon).", "BoltzTraP2, band interpolation and search for valleys (8 atoms, 10 bands, 215 irreducible k-points): 17 s on 4 vCPUs (Intel Xeon).", "Together these used 48 vCPU-minutes."]}}